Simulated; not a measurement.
{"formula": "Tl2MnZr2Te6", "space_group": "C2/m", "property": "magnetic ground state among collinear orders", "method": {"name": "r²SCAN+rVV10", "program": "dft", "known_error": "On insulators without a U in our tests, it told rightly whether a magnet has a net moment or is an antiferromagnet in 124 of 135, missed measured ordered moments by 0.4 μB on average, and gave an order to 9 of 22 that really have none. Its competing phases and elements may have used any of our builds. Put on one zero, their energies agreed within 0.13 meV per atom in nine of ten, but about one magnetic run in fifty ended in another state."}, "notes": ["The moments are spins alone, and a site's is that within a sphere whose radius is about 0.4 of its atom's shortest bond.", "The values with spin–orbit coupling rest on a further run, with no atom moved and the spins started along c. All the others leave it out.", "The ground state's band edges weren't searched for again with spin–orbit coupling, so its gap with that may be too wide. The ground state's two gaps alone don't show whether spin–orbit coupling has inverted the bands.", "Without a U, the gap in r²SCAN+rVV10 of a compound with moments on an open d shell can be several times too narrow.", "With spin–orbit coupling a gap in r²SCAN+rVV10 is usually too narrow, unless the bands are inverted, so it needn't be nearer the real one than the gap without.", "The nearest spins form triangles, whose three spins can't all be opposed. So a non-collinear order, which this search leaves out, may be lower."], "caution": "Some of these results are doubtful; see the notes after them.", "structure": {"cell": {"a": 7.149, "b": 12.369, "c": 8.45, "beta": 106.6}, "sites": [["Tl", "4g", 0, 0.1679, 0], ["Mn", "2c", 0, 0, 0.5], ["Zr", "4h", 0, 0.331, 0.5], ["Te", "4i", 0.2661, 0, 0.2947], ["Te", "8j", 0.2387, 0.1643, 0.7079]], "relaxed_in": "r²SCAN+rVV10", "starting_structure": "a calculated one from the Alexandria database"}, "values": {"magnetic_order": "antiferromagnetic", "kind_of_order_is_decided_in_this_method": true, "net_moment_μB_per_formula_unit": 0.0, "site_moments_μB": {"Mn": [4.41, -4.41]}, "with_spin_orbit": {"sizes_of_spin_moments_μB": {"Mn": 4.41}}, "without_it_on_the_same_k_points": {"sizes_of_spin_moments_μB": {"Mn": 4.41}}, "list_of_orders": [{"order": "the ground state's order (spins opposed in 2/3 of the Mn–Mn pairs at 7.15 Å and all at 8.45 Å)", "energy_meV_per_magnetic_atom": -3.4}, {"order": "spins opposed in 2/3 of the Mn–Mn pairs at 7.15 Å and none at 8.45 Å", "energy_meV_per_magnetic_atom": -3.1}, {"order": "spins opposed in none of the Mn–Mn pairs at 7.15 Å and all at 8.45 Å", "energy_meV_per_magnetic_atom": -0.1}, {"order": "parallel spins", "energy_meV_per_magnetic_atom": 0}]}, "ground_state": {"method": "r²SCAN+rVV10", "program": "dft", "energy_above_hull_meV_per_atom": 31}, "notes_on_the_results": {"notes": ["By their coarse meshes of k-points, the list's energies can be several meV off.", "Spins are opposed in 2/3 of the Mn–Mn pairs at 7.15 Å and in all at 8.45 Å. The spins form alternating (1 1 −1) layers, 5.5 Å apart. With its spins parallel, the net moment is 5.00 μB per formula unit, which counts the spin outside the spheres too.", "This is the lowest state found from six collinear starts. The list's distances and energies, per Mn, are from rougher runs with fewer k-points, on the structure relaxed from parallel spins. With the two compared states relaxed and with the full k-points, this state lies 2.6 meV per Mn below parallel spins."]}}